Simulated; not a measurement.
{"formula": "Na3PuV2Se6", "space_group": "C2/m", "property": "Bader charges", "method": {"name": "r²SCAN, with Bader's analysis of the density", "program": "our DFT code", "known_error": "In our tests on over 100 crystals, our DFT code's and VASP's mean charges of an element differed by 0.01 e in the median, and by about 0.3 e at most, in perchlorates, where our DFT code's match a calculation with all the electrons."}, "notes": ["A Bader charge is not an oxidation state: in a salt it's usually smaller, and in an alloy it also counts how the atoms share the space.", "Our own script averages the atoms' charges, and gives any maximum of the density on a bond between two like atoms of a non-metal or metalloid to those atoms.", "The values leave out spin–orbit coupling.", "The remaining notes are on the crystal's structure and ground state.", "A partly filled 5f shell has several states in r²SCAN, and a calculation can end in one that is up to 0.1 eV per atom above the lowest, with another gap and another ranking of the magnetic orders.", "r²SCAN puts the filled 5f levels of plutonium too high and the empty ones too low, so the real gap may be much wider than r²SCAN's.", "The ground state's two gaps alone don't show whether spin–orbit coupling has inverted the bands.", "r²SCAN can choose the wrong magnetic order, or give one to a crystal that really has none."], "caution": "The crystal's structure or ground state is in some doubt; see the notes after the results.", "values": {"mean_charges_e": {"Na": 0.85, "Pu": 1.75, "V": 1.36, "Se": -1.17}, "mean_basin_volumes_Å3": {"Na": 9.5, "Pu": 20.1, "V": 11.4, "Se": 33.2}}, "structure": {"cell": {"a": 6.704, "b": 11.687, "c": 7.278, "beta": 108.22}, "sites": [["Na", "2a", 0, 0, 0], ["Na", "4g", 0, 0.3391, 0], ["Pu", "2d", 0, 0.5, 0.5], ["V", "4h", 0, 0.1663, 0.5], ["Se", "4i", 0.2161, 0, 0.7169], ["Se", "8j", 0.2496, 0.179, 0.2847]], "relaxed_in": "r²SCAN", "starting_structure": "a calculated one from the Alexandria database"}, "ground_state": {"method": "r²SCAN", "program": "our DFT code", "energy_above_hull_meV_per_atom": 6, "magnetic_order": "ferromagnetic"}, "notes_on_the_results": {"notes": ["The remaining notes are on the crystal's structure and ground state.", "The ground state's moments on plutonium are the spins alone, without the orbital moments that spin–orbit coupling brings. The real moments on plutonium, and their order, may be quite different, or they may vanish."]}, "run_times": {"this_property": ["Our DFT code, r²SCAN single point with Bader charges (12 atoms, 160 k-points, spin-polarised): 3.1 min on 16 vCPUs (AMD EPYC)."]}}